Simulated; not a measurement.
{"formula": "NbAuZnGa", "space_group": "Pmmm", "property": "orbital make-up of the electronic states", "method": {"name": "r²SCAN, with Löwdin's projections of the states", "program": "our DFT code", "known_error": "In our tests on 61 crystals, our DFT code and VASP agreed within 0.05 eV on a centre and 1 point on a share nine times in ten, but another choice of orbitals often changes a share by 10 to 60% of itself, and typically moves a centre by 0.1 eV, or by 0.3 for an early metal's d and 0.7 for a metal's p."}, "notes": ["Our DFT code projects the states on free atoms' orbitals, made orthogonal by Löwdin's method, and our own script averages over energy, so counts and shares are approximate.", "A shell's centre is the mean energy of the middle 80% of its filled states, over all its element's atoms, and its marks are the means around their 10% and 90% points. Its count includes its share of the bonds, so a formally empty shell has one too.", "In our tests against measurement (in arXiv:1505.05245 and arXiv:2007.11150), r²SCAN put the d states of Zn and Cd 1.6 to 3.2 eV too high.", "Energies are from the Fermi level, and states are counted down to −12 eV, or −17 for Nb 4d, Zn 3d, Ga 4s and Ga 4p. A shell may have gaps between its marks, so its centre is a mean and needn't be a level. Weight in a distant band can pull a mark far out, and the centre too.", "Densities of states are of both spins, and are converged to about 5%, except beside narrow peaks and in dips. Those at the Fermi level are averaged over about 0.1 eV, so beside a steep edge they take in its tail.", "The rest of the states lies in shells that aren't named, such as most elements' outer s, or in no orbital, as between the atoms. Most metals' empty p shells aren't projected on, so their neighbours' counts and shares take in part of that weight.", "These states are calculated without spin–orbit coupling, which would split Au 5d."], "values": {"filled_shells": {"Nb 4d": {"electrons_per_atom": 4.7, "centre_eV": -2.08, "lower_mark_eV": -6.3, "upper_mark_eV": -0.3}, "Au 5d": {"electrons_per_atom": 9.6, "centre_eV": -5.06, "lower_mark_eV": -6.5, "upper_mark_eV": -3.0}, "Zn 3d": {"electrons_per_atom": 9.9, "centre_eV": -7.42, "lower_mark_eV": -7.7, "upper_mark_eV": -6.6}, "Ga 4s": {"electrons_per_atom": 1.2, "centre_eV": -6.81, "lower_mark_eV": -9.2, "upper_mark_eV": -2.4}, "Ga 4p": {"electrons_per_atom": 2.5, "centre_eV": -3.59, "lower_mark_eV": -7.3, "upper_mark_eV": -1.1}}, "states_at_the_fermi_level_per_eV_per_atom": 0.36, "mean_states_per_eV_per_atom_in_ranges_from_the_fermi_level": {"−1.5 to 0 eV": 0.59, "−0.3 to 0 eV": 0.5, "0 to 0.3 eV": 0.3, "0 to 1.5 eV": 0.39}, "shares_at_the_fermi_level_percent": {"Nb 4d": 74, "Au 5d": 9, "Ga 4p": 7, "Zn 3d": 1, "the rest": 9}, "states_at_the_fermi_level_per_eV_per_atom_of_its_element": {"Nb 4d": 1.06, "Au 5d": 0.13, "Zn 3d": 0.011, "Ga 4s": 0.006, "Ga 4p": 0.096}}, "structure": {"cell": {"a": 3.788, "b": 3.991, "c": 4.239}, "sites": [["Nb", "1a", 0, 0, 0], ["Au", "1g", 0, 0.5, 0.5], ["Zn", "1d", 0.5, 0, 0.5], ["Ga", "1f", 0.5, 0.5, 0]], "relaxed_in": "r²SCAN", "starting_structure": "a calculated one from the Alexandria database"}, "ground_state": {"method": "r²SCAN", "program": "our DFT code", "energy_above_hull_meV_per_atom": 59, "magnetic_order": "none"}, "notes_on_the_results": {"notes": ["Within 1.5 eV of the Fermi level the density of states, per eV and atom and averaged over about 0.1 eV, is highest (0.84) at the lower end of that range. Within 1.5 eV of the Fermi level it is lowest (0.28) at +0.65 eV."]}, "run_times": {"this_property": ["Our DFT code, r²SCAN single point with density of states (4 atoms, 9×9×9 k-mesh, 4,624-point k-mesh for the density of states): 52 s on 4 vCPUs (Intel Xeon)."]}}